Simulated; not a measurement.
{"formula": "Mg4IrPd3", "space_group": "P4/mmm", "property": "optical response and colour of a metal", "method": {"name": "r²SCAN", "program": "dft", "known_error": "In our tests on 21 metals, its reflectance near 633 nm missed the measured one by 4 percentage points in the median, but by 19 to 28 in copper, TiN and AuAl₂, and in an earlier test by 38 in VN."}, "notes": ["The spectrum is that of independent particles, without local fields or spin–orbit coupling. The free electrons' damping isn't calculated, but taken as 0.1 eV. The transitions between bands are smeared by 0.1 eV, and their lifetimes, which would smooth peaks and dips, are left out.", "A reflectance is a flat surface's at normal incidence, and the colour is that of its mirror reflection in daylight. They and ε are means over polarisations. The film is free-standing and has that mean ε, and the sunlight is AM1.5G. The sphere is far smaller than the wavelength, and a value for a range is a mean over photon energy.", "The lowest plasmon is taken as the first energy at which ε₁ rises through zero with an ε₂ under 2, or under 5 if that zero is sharp. The strongest peak of energy loss can lie far higher. Over 8 eV ε₁ often grazes zero, so the plasmon can be many eV wide, and another zero could have counted. Its energy hasn't been tested against measurement."], "caution": "The crystal's structure or ground state is in some doubt; see the notes after the results.", "structure": {"cell": {"a": 4.432, "c": 6.246}, "sites": [["Mg", "4i", 0, 0.5, 0.2449], ["Ir", "1a", 0, 0, 0], ["Pd", "1b", 0, 0, 0.5], ["Pd", "1c", 0.5, 0.5, 0], ["Pd", "1d", 0.5, 0.5, 0.5]], "relaxed_in": "r²SCAN", "starting_structure": "a guess, made by putting other elements into another crystal's structure, and relaxing or resizing it with learned potentials"}, "values": {"unscreened_plasma_energy_of_free_electrons_eV": 5.65, "least_unscreened_plasma_energy_over_polarisations_eV": 5.27, "polarisation_of_plasmon_and_onset": "none, as they are those of the mean ε", "lowest_plasmon_eV": 15.15, "interband_onset_eV": null, "reflectance_percent": {"450 nm": 60, "550 nm": 63, "633 nm": 67, "650 nm": 67}, "permittivity_at_633_nm": {"ε1": -11, "ε2": 16}, "interband_ε2": {"0.5 eV": 51, "0.75 eV": 37, "1 eV": 29, "1.25 eV": 24, "1.5 eV": 23, "2 eV": 15, "3 eV": 7.5, "5 eV": 4.7}, "plasmonic_quality_−ε1/ε2_at_633_nm": 0.65, "colour_CIELAB": {"L*": 84, "a*": 0, "b*": 4, "C*": 4}, "sunlight_absorbed_by_an_opaque_piece_percent": 32, "daylight_through_a_10_nm_film_percent": 29, "width_of_hyperbolic_range_eV": 0.0, "absorption_of_a_small_sphere_in_water_um2_per_um3": {"400 to 700 nm": 23, "700 to 1350 nm": 4.8}, "mean_interband_ε2_from_800_to_2500_nm": 31}, "ground_state": {"method": "r²SCAN", "program": "dft", "energy_above_hull_meV_per_atom": 0, "magnetic_order": "none"}, "notes_on_the_results": {"notes": ["The free electrons' plasma energy is 5.65 eV (5.8 across c and 5.3 along c). The mean ε₁ first rises through zero at 6.52 eV, but with an ε₂ of 2.3 that is too damped to count as a plasmon. With such a loss a zero counts only if its width is under a fifth of its energy, and this one's width is 2.07 eV. The lowest zero that is sharp, or has little loss, is the plasmon at 15.15 eV.", "The mean ε₂ of the transitions between bands is already over 1 at 0.3 eV, the lowest energy that is looked at, so no onset is given. A clear window, in which it stays under 1 just above the plasmon, is looked for only where the plasmon lies under 5 eV.", "At 633 nm, depending on the polarisation, it reflects 69% across c and 61% along c, a contrast of 9 points by the unrounded values.", "The absorption of a small sphere of it in water has no strong, clear peak between 0.5 and 5 eV, but rises to 103 μm² per μm³ by 5 eV. The sphere's plasmon needs ε₁ near −3.5 and a small ε₂.", "From 6.49 eV to 6.58 eV, ε₁ is negative for one polarisation and positive for another. But to count as hyperbolic it has to be larger in size than ε₂ in both, and no such range is 0.05 eV wide. Within that stretch it comes nearest at 6.53 eV, where ε is 0.10 + 2.3i across c and −0.12 + 2.3i along c.", "The remaining notes are on the crystal's structure and ground state.", "Learned potentials relaxed some other structures of this formula and put them higher, and DFT didn't calculate them, so one may still be lower."]}, "run_times": {"this_property": ["r²SCAN single point with independent-particle optics (8 atoms, 490 k-points, 245-point k-mesh for the optics, 116 bands, k·p interpolation between the k-points): 66 s on 4 vCPUs (AMD EPYC)."]}}